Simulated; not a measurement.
{"formula": "Ce2TiTaN5", "space_group": "Cmc2_1", "property": "relaxed structure and formation energy", "method": {"name": "r²SCAN", "program": "dft", "known_error": "On compounds other than oxides and halides in our tests, it missed measured formation enthalpies by 0.06 eV per atom and volumes by 1.6% on average. Its competing phases and elements may have used any of our builds. Put on one zero, their energies agreed within 0.13 meV per atom in nine of ten, but about one magnetic run in fifty ended in another state."}, "notes": ["A learned potential took the relaxation's first steps, and DFT finished it. No distortion of lower symmetry was looked for, except any that an order of spins or orbitals brings, so the crystal may be unstable against one.", "The values with spin–orbit coupling rest on a further run, with no atom moved and the spins started along c. All the others leave it out.", "The hull is built from a list of measured and predicted phases of these elements, in the same method. Most of those were relaxed by a learned potential and then loosely by DFT, which in a few left the potential's cell as it was.", "In our tests the cohesive energies of 22 transition metals missed by 0.4 eV per atom on average, and a compound carries its elements' errors in proportion.", "The states at the Fermi level are averaged over about 0.1 eV.", "A label such as Ce1 counts that element's sites, in the structure's order.", "The formation energy is relative to fcc Ce, ω-Ti (lower in r²SCAN than its usual form), bcc Ta and N₂ molecules.", "Our list of phases has no other structure of this formula, so none was compared.", "r²SCAN leaves the 4f electron of trivalent Ce at the Fermi level, which can make an insulator a metal. A partly filled 4f shell has several states in r²SCAN, and a calculation can end in one that is up to 0.1 eV per atom above the lowest.", "r²SCAN can give a metal moments that are too large, or that the real one lacks, and can choose the wrong order.", "The moment on Ce is the spin alone, without the orbital moment, which opposes the spin and is usually larger."], "caution": "Some of these results are doubtful; see the notes after them.", "structure": {"cell": {"a": 3.315, "b": 13.317, "c": 10.511}, "sites": [["Ce", "4a", 0, 0.1082, 0], ["Ce", "4a", 0, 0.1418, 0.4065], ["Ti", "4a", 0, 0.4778, 0.2278], ["Ta", "4a", 0, 0.2191, 0.6862], ["N", "4a", 0, 0.0574, 0.6448], ["N", "4a", 0, 0.2779, 0.0479], ["N", "4a", 0, 0.3096, 0.31], ["N", "4a", 0, 0.3698, 0.691], ["N", "4a", 0, 0.4944, 0.9048]], "relaxed_in": "r²SCAN", "before_relaxation": {"source": "a calculated one from the Alexandria database", "space_group": "Cmc2_1", "cell": {"a": 3.323, "b": 13.328, "c": 10.369}, "sites": [["Ce", "4a", 0, 0.1095, 0], ["Ce", "4a", 0, 0.1422, 0.4028], ["Ti", "4a", 0, 0.4769, 0.226], ["Ta", "4a", 0, 0.2165, 0.6849], ["N", "4a", 0, 0.0548, 0.6381], ["N", "4a", 0, 0.2796, 0.0446], ["N", "4a", 0, 0.3139, 0.3123], ["N", "4a", 0, 0.3693, 0.6925], ["N", "4a", 0, 0.4943, 0.9088]]}}, "values": {"formation_energy_eV_per_atom": -1.636, "energy_above_hull_meV_per_atom": 47, "cohesive_energy_eV_per_atom": 6.58, "band_gap_eV": 0.0, "states_at_fermi_level_per_eV_per_atom": 0.5, "unenhanced_sommerfeld_coefficient_mJ_per_K2_per_mol_of_atoms": 1.17, "density_g_per_cm3": 8.29, "volume_Å3_per_atom": 12.89, "magnetic_order": "ferromagnetic", "kind_of_order_is_decided_in_this_method": false, "net_moment_μB_per_formula_unit": 1.49, "formation_energy_with_spin_orbit_eV_per_atom": -1.635, "band_gap_with_spin_orbit_eV": 0.0, "states_at_fermi_level_with_spin_orbit_per_eV_per_atom": 0.52, "dimensions_of_bonding": 3, "is_polar": true, "nearest_neighbours_Å": {"Ti–N": 1.9, "Ta–N": 2.01, "Ce–N": 2.31}, "neighbours": {"Ce1": "8 N at 2.31 to 2.82 Å, 5 Ce (2 at 3.32, 1 at 3.47 and 2 at 3.85 Å), 4 Ti (2 at 3.39 and 2 at 3.50 Å) and 3 Ta (2 at 3.44 and 1 at 3.61 Å)", "Ce2": "8 N at 2.45 to 2.81 Å, 3 Ta (1 at 3.12 and 2 at 3.40 Å), 5 Ce (2 at 3.32, 1 at 3.47 and 2 at 3.85 Å) and 2 Ti at 3.32 Å", "Ti": "5 N (4 at 1.90 to 2.07 and 1 at 2.40 Å), 2 Ta at 3.13 Å, 2 Ti at 3.32 Å and 6 Ce (2 at 3.32, 2 at 3.39 and 2 at 3.50 Å) [TiN₅ trigonal bipyramid]", "Ta": "6 N at 2.01 to 2.21 Å, 6 Ce at 3.12 to 3.61 Å, 2 Ti at 3.13 Å and 2 Ta at 3.32 Å [TaN₆ octahedron, angles 80 to 101°]", "N1": "2 Ti at 1.93 Å (118° apart), 1 Ta at 2.20 Å and 2 Ce at 2.68 and 2.75 Å", "N2": "2 Ta at 2.21 Å and 3 Ce (1 at 2.31 and 2 at 2.47 Å)", "N3": "2 Ta at 2.14 Å (101° apart), 1 Ti at 2.40 Å and 3 Ce (1 at 2.45 and 2 at 2.82 Å)", "N4": "1 Ta at 2.01 Å, 1 Ti at 2.07 Å (Ta–N–Ti 171°) and 4 Ce (2 at 2.62 and 2 at 2.81 Å)", "N5": "1 Ti at 1.90 Å and 4 Ce at 2.46 Å"}, "lowest_mixture_of_other_formulas": [{"formula": "Ce3Ta2N6", "space_group": "I4/mmm", "share_of_atoms": 0.306, "formation_energy_eV_per_atom": -1.624, "structure_is_from": "the Materials Project"}, {"formula": "Ce3Ti2N6", "space_group": "I4/mmm", "share_of_atoms": 0.306, "formation_energy_eV_per_atom": -1.763, "structure_is_from": "Alexandria"}, {"formula": "CeTaN3", "space_group": "Pnma", "share_of_atoms": 0.278, "formation_energy_eV_per_atom": -1.554, "structure_is_from": "our own calculations"}, {"formula": "TiN", "space_group": "Fm-3m", "share_of_atoms": 0.111, "formation_energy_eV_per_atom": -1.943, "structure_is_from": "the Materials Project"}], "energy_above_that_mixture_meV_per_atom": 47}, "notes_on_the_results": {"notes": ["Through its 8 N, Ce1 shares faces with 3 Ce, edges with 3 Ce, 4 Ti and 3 Ta, and corners with 4 Ce and 3 Ta. Through its 8 N, Ce2 shares faces with 3 Ce and 1 Ta, edges with 3 Ce, 2 Ti and 2 Ta, and corners with 4 Ce, 3 Ti and 2 Ta. Through its 5 N, Ti shares edges with 6 Ce and 2 Ta, and corners with 3 Ce, 2 Ti (Ti–N–Ti 118°) and 1 Ta. Through its 6 N, Ta shares a face with 1 Ce, edges with 5 Ce, 2 Ti and 2 Ta, and corners with 5 Ce and 1 Ti.", "The magnetic order is undecided, since the lowest states are too close to rank with confidence."]}, "run_times": {"relaxation_and_ground_state": ["The learned potential PET-MAD, first guess at the structure, which DFT may not use (18 atoms): 11 s on 4 vCPUs (AMD EPYC).", "r²SCAN single point, 2 runs (18 atoms): 40 s (180 k-points, light settings) and 86 s (81 k-points, spin-polarised) on 4 vCPUs (Intel Xeon).", "r²SCAN single point, 19 runs: from 22 s (18 atoms, 180 k-points, spin-polarised, light settings) to 11 min (72 atoms, 120 k-points, spin-polarised) on 16 vCPUs, summing to 36 min.", "r²SCAN relaxation, 4 runs: from 34 s (18 atoms, 180 k-points, 7 steps) to 14 min (72 atoms, 54 k-points, spin-polarised, 5 steps) on 16 vCPUs (Intel Xeon), summing to 16 min.", "r²SCAN single point, 3 runs (18 atoms, spin-polarised, light settings): from 82 s (192 k-points) to 5.3 min (180 k-points) on 16 vCPUs (Intel Xeon), summing to 10 min.", "r²SCAN single point with band energies (18 atoms, 480 k-points, bands at 187 k-points, spin-polarised): 1.9 min on 16 vCPUs (Intel Xeon).", "r²SCAN single point with density of states (18 atoms, 96 k-points, 768-point k-mesh for the density of states, spin-polarised): 2.8 min on 16 vCPUs (Intel Xeon).", "r²SCAN+SOC single point with density of states (18 atoms, 96 k-points, 768-point k-mesh for the density of states): 2.5 min on 16 vCPUs (Intel Xeon).", "Together these used 19 vCPU-hours."]}}